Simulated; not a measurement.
{"formula": "Y4RuPt", "space_group": "C2/c", "property": "Mössbauer parameters", "of": {"nucleus": "99Ru"}, "method": {"name": "r²SCAN", "program": "dft", "known_error": "In our tests its isomer shifts missed 11 measured ones by 0.06 mm/s on average, of a range of 1.9."}, "notes": ["The parameters are for atoms at rest. Velocities are for the γ ray of 89.4 keV. The coupling is eQVzz, for the excited level's tabulated quadrupole moment Q of +231 mb (Stone, IAEA, INDC(NDS)-0833, 2021).", "The isomer shift is against Ru metal, from the density at the nucleus by a straight line that is fitted to the measured shifts of 11 sites. Four of those are complex ions, which we calculated in salts of our own choice. We haven't compared this nucleus's calculated couplings with measured ones.", "Spin–orbit coupling is left out, which can move the gradients at and beside Pt. In our tests it moved some heavy elements' by next to nothing, and Bi's in Bi₂Se₃ by over half."], "structure": {"cell": {"a": 9.01, "b": 13.028, "c": 6.386, "beta": 124.93}, "sites": [["Y", "8f", 0.1281, 0.1769, 0.1], ["Y", "8f", 0.2014, 0.4374, 0.2744], ["Ru", "4e", 0, 0.998, 0.25], ["Pt", "4e", 0, 0.6352, 0.25]], "relaxed_in": "r²SCAN", "starting_structure": "a calculated one from the Alexandria database"}, "values": {"sites": {"Ru": {"isomer_shift_mm_per_s": 0.18, "quadrupole_coupling_mm_per_s": -0.98, "Vzz_1e21_V_per_m2": -12.7, "asymmetry": 0.39, "Vzz_axis": "at 67° to its shortest bond (to Y)"}}}, "ground_state": {"method": "r²SCAN", "program": "dft", "energy_above_hull_meV_per_atom": 21, "magnetic_order": "none"}, "notes_on_the_results": {"notes": ["By Löwdin's projections, Ru's d orbitals hold 7.58 electrons, and dxy + dx²−y² − (dxz + dyz)/2 − dz² is +0.09, with z along the axis of Vzz. These counts move charge from anions to cations, so they compare only between sites with like neighbours, and to about 0.03 electron. A positive imbalance makes Vzz more positive, but uneven p orbitals, which aren't counted, often outweigh it."]}, "run_times": {"this_property": ["r²SCAN single point with electric field gradients, 2 runs (12 atoms): 13 s (320 k-points) and 25 s (640 k-points) on 16 vCPUs (AMD EPYC).", "r²SCAN single point (12 atoms, 320 k-points): 20 s on 16 vCPUs (AMD EPYC).", "Together these used 15 vCPU-minutes."]}}